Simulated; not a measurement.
{"formula": "KGa", "space_group": "Pnma", "property": "Seebeck coefficient against doping and temperature", "of": {"carriers": "electrons"}, "method": {"name": "Boltzmann equation at a constant relaxation time, on HSE06's bands with spin–orbit coupling, as our own script fitted them to its levels and r²SCAN's", "program": "The DFT code and BoltzTraP2 26.3.1", "known_error": "In our tests on five undoped semimetals at 300 K, it had the wrong sign in two, and missed the measured coefficients by 8 to 79 μV/K, while it gave another, Fe₂VAl, a false gap of about 1 eV. In later tests with the DFT code on ScAs and WSi₂, whose bands overlap by over 1 eV, it had the right signs, and missed their small coefficients by up to 7 μV/K. Our only test on a doped crystal whose bands overlap by over 0.1 eV in r²SCAN was Cu₃SbSe₄, which is really a semiconductor, and there it missed measured coefficients by up to 370 μV/K."}, "notes": ["BoltzTraP2 interpolated the bands from 633 k-points that symmetry leaves distinct, and misses further points near the edges by about 15 meV.", "Each mass is that of one parabolic band with as many electrons and the same conductivity or Seebeck coefficient. Those are of the electrons alone, and count the undoped crystal's own among them.", "While one sign of carrier conducts, the coefficient depends on how the relaxation time changes with energy, and not on its length. The second set of values has scattering in proportion to the density of states, which in doped crystals missed measurements by more, nearly always falling short, and sometimes had the wrong sign. Among undoped semimetals it had the measured sign in CoSi, NbP, NbAs, TaAs and ScAs, but on r²SCAN's bands not in Fe₂VAl.", "Doping only moves the Fermi level in the static crystal's bands, which is crude at 10²¹ per cm³. Phonon drag and polarons are left out, and whether the crystal can be so doped or so heated isn't calculated."], "caution": "Some of these results are doubtful; see the notes after them.", "structure": {"cell": {"a": 10.044, "b": 4.47, "c": 6.397}, "sites": [["K", "4c", 0.1744, 0.25, 0.0655], ["Ga", "4c", 0.0184, 0.25, 0.5624]], "relaxed_in": "r²SCAN", "starting_structure": "a calculated one from the Materials Project"}, "values": {"seebeck_coefficient_microvolt_per_K": null}, "ground_state": {"method": "r²SCAN", "program": "dft", "energy_above_hull_meV_per_atom": 74, "magnetic_order": "none"}, "notes_on_the_results": {"notes": ["The interpolation misses further points near the edges by about 15 meV, which is more than our check allows. So the figures are only a guide, and aren't counted as this crystal's values.", "The bands are r²SCAN's, corrected by a fit to HSE06's own levels at 42 k-points. Near the edges the fit misses a point that is left out of it by about 6 meV, on average.", "The bands have an overlap of 0.22 eV, against an overlap of 0.17 eV in r²SCAN with spin–orbit coupling. A narrow gap or an overlap can change much with the method, and these results with it. HSE06 was made self-consistent on a thin k-mesh, which can widen a narrow gap by about 0.05 eV.", "Within 0.3 eV of their bottom, the conduction bands have minima at a point near k = (0, 0.48, 0.32) (4 valleys), at a point near k = (0.47, 0.42, 0.5) (4 valleys, 0.05 eV higher), at a point near k = (0.47, 0.42, 0.5) (4 valleys, 0.07 eV higher), at Γ (one valley, 0.14 eV higher) and further off at other points. Here k is in the reciprocal axes of the conventional cell. Valleys with a barrier of under 15 meV between them count as one.", "If the real crystal has a gap, even HSE06 may leave it too narrow or closed, since the structure was relaxed without one, which can move the bonds that set it.", "The undoped crystal's own electrons and holes change the coefficient by 10 μV/K or more up to 10²⁰ per cm³ at 300 K, up to 10²¹ at 600 K and up to 10²¹ at 900 K, and the second set's often at heavier doping and lower temperature too. Those values hang on the overlap, and on giving electrons and holes the same relaxation time.", "The undoped values hang on the overlap, and the coefficient above all on the assumption that electrons and holes have the same relaxation time.", "The values without an axis are for grains of all orientations side by side. It can conduct under 5% as well along c as it does at best, so the coefficient there is of little use, and a few carriers of the other sign can set it.", "The highest power factor is sought among the dopings of 10¹⁷ to 10²¹ per cm³ that give the coefficient the carriers' own sign, and leave the Fermi level within 0.5 eV of the overlap. At 900 K it is still rising at one of those limits. At 300, 600 and 900 K its coefficient is under 100 μV/K in size, so the carriers' own conduction of heat would leave a poor thermoelectric.", "The remaining notes are on the crystal's structure and ground state.", "Another structure of this formula, one built by analogy with a form of KTl, in space group Cmce, lies 42 meV per atom below the crystal."]}, "run_times": {"this_property": ["r²SCAN+SOC single point with band energies, 10 runs (8 atoms, 180 k-points): from 12 s (bands at 8 k-points) to 48 s (bands at 124 k-points) on 16 vCPUs, summing to 4.2 min.", "Gaussian-process model of a hybrid's correction to the bands, 3 runs: 3 to 4 s each on 4 vCPUs (AMD EPYC), summing to 11 s.", "HSE06+SOC single point with band energies, 2 runs (8 atoms, 18 k-points, light settings): 58 s (bands at 15 k-points) and 62 s (bands at 19 k-points) on 16 vCPUs (AMD EPYC).", "BoltzTraP2, band interpolation and Boltzmann transport (8 atoms, 8 bands, 633 irreducible k-points): 17 s on 4 vCPUs (AMD EPYC).", "BoltzTraP2, band interpolation and search for valleys (8 atoms, 8 bands, 633 irreducible k-points): 17 s on 4 vCPUs (AMD EPYC).", "Together these used 1.7 vCPU-hours."]}}